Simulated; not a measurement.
{"formula": "ZnSeO4·H2O", "space_group": "C2/c", "property": "lattice thermal conductivity", "of": {"temperature_K": 300}, "method": {"name": "the phonons' Boltzmann equation with three-phonon, four-phonon and isotope scattering, and wave-like tunnelling between branches, on forces from r²SCAN", "program": "The DFT code, and phono3py 4.13, with our own scripts for the force constants, the four-phonon rates and the isotopes' scattering", "known_error": "In our test of r²SCAN near 300 K on 44 crystals that are bonded in three dimensions, it lay typically 13% above single crystals' measured values and 50% above polycrystals', and one in ten was off by a factor of 2. None of those was a metal or a magnet, or held hydrogen. Our first tests had four-phonon rates from the quartic constants alone. With this record's method, on r²SCAN's or r²SCAN+rVV10's forces from the DFT code, 68 crystals' conductivities near 300 K lay a median of 12% above their measured values, and missed them by a factor of 1.3 on average. Most of those have no molecular ion."}, "notes": ["The crystal is taken as perfectly ordered, and any mixing of its elements on one kind of site, as in a solid solution, would usually lower the conductivity, and greatly if their masses differ widely.", "The conductivity is a mean over directions, for the perfect lattice as it is at 0 K, whether or not that survives to this temperature.", "The force constants were fitted to the forces in 78 randomly displaced supercells, with Born charges found by perturbation theory with r²SCAN.", "The strongest bonds set the cubic forces' share, which says little of a loosely held atom.", "The carriers' medians are weighted by the heat that each mode carries, and that of the free path needn't be the product of the other two. These medians follow whichever modes still carry the heat, so more scattering can raise them.", "Branches are counted from the lowest at each wavevector.", "The phonons' mesh has 350 wavevectors, and a listed mode's share of the heat is that of all its equivalent wavevectors together. The modes nearest Γ also stand for the longer waves that the mesh misses, so their shares, and those of the lowest frequencies, depend on the mesh.", "Tunnelling between branches is in the conductivity, and is left out of the shares of the heat and of the medians.", "Hydrogen's zero-point motion is large, and its effect on the force constants is left out. In our test, r²SCAN gave LiH 1.5 times its measured conductivity, and NaH 3 times a pressed pellet's.", "An element's sites are numbered in the order in which the structure lists them.", "Wavevectors q are in the reciprocal axes of the conventional cell.", "The remaining notes are on the crystal's structure and ground state.", "The gap in r²SCAN is typically 20 to 30% too narrow, by our tests."], "values": {"conductivity_W_per_m_K": 2.8, "conductivity_by_axis_W_per_m_K": {"a": 3.5, "b": 2.9, "c": 2.9}, "principal_conductivities_W_per_m_K": [1.9, 2.9, 3.7], "isotopically_pure_conductivity_W_per_m_K": 2.8, "conductivity_in_100_nm_grains_W_per_m_K": 2.3, "conductivity_by_axis_within_one_100_nm_grain_W_per_m_K": {"a": 2.9, "b": 2.4, "c": 2.3}, "frequency_below_which_heat_is_carried_in_100_nm_grains_cm-1": {"50%": 63, "90%": 171}, "percent_of_heat_by_the_lowest_three_branches_in_100_nm_grains": 68, "lattice_thermal_diffusivity_mm2_per_s": 1.2, "isochoric_heat_capacity_MJ_per_m3_K": 2.42, "heat_carriers": {"median_free_path_nm": 15, "median_speed_km_per_s": 2.3, "median_lifetime_ps": 6.0, "percent_of_heat_capacity_that_carries_half_the_heat": 1.3}, "frequency_below_which_heat_is_carried_cm-1": {"50%": 54, "90%": 149}, "percent_of_heat_by_frequency_cm-1": {"0 to 25": 8, "25 to 50": 32, "50 to 75": 29, "75 to 100": 12, "100 to 125": 6, "125 to 150": 3, "150 to 175": 2, "175 to 200": 1, "200 to 225": 1, "225 to 250": 1, "over 250": 5}, "percent_of_heat_by_branch": {"1": 22, "2": 26, "3": 25, "4": 5, "5": 4, "6": 2, "7 to 54": 15}, "modes_that_carry_the_most_heat": [{"branch": 3, "at": "q = (0, 1/5, 0)", "equivalent_wavevectors": 2, "frequency_cm-1": 39, "speed_km_per_s": 4.5, "lifetime_ps": 22, "percent_of_heat": 4.2}, {"branch": 3, "at": "q = (1/7, 0, 0)", "equivalent_wavevectors": 2, "frequency_cm-1": 35, "speed_km_per_s": 5.0, "lifetime_ps": 21, "percent_of_heat": 4.0}, {"branch": 3, "at": "q = (1/7, 0, −1/5)", "equivalent_wavevectors": 2, "frequency_cm-1": 54, "speed_km_per_s": 5.6, "lifetime_ps": 9.6, "percent_of_heat": 2.9}, {"branch": 3, "at": "q = (0, 0, 1/5)", "equivalent_wavevectors": 2, "frequency_cm-1": 44, "speed_km_per_s": 4.5, "lifetime_ps": 14, "percent_of_heat": 2.6}, {"branch": 2, "at": "q = (1/7, 0, −1/5)", "equivalent_wavevectors": 2, "frequency_cm-1": 27, "speed_km_per_s": 2.8, "lifetime_ps": 22, "percent_of_heat": 1.7}, {"branch": 2, "at": "q = (1/7, 1/5, −1/5)", "equivalent_wavevectors": 4, "frequency_cm-1": 33, "speed_km_per_s": 2.4, "lifetime_ps": 17, "percent_of_heat": 1.5}, {"branch": 1, "at": "q = (1/7, 1/5, 0)", "equivalent_wavevectors": 4, "frequency_cm-1": 25, "speed_km_per_s": 2.3, "lifetime_ps": 18, "percent_of_heat": 1.5}, {"branch": 1, "at": "q = (1/7, 1/5, −1/5)", "equivalent_wavevectors": 4, "frequency_cm-1": 31, "speed_km_per_s": 2.5, "lifetime_ps": 13, "percent_of_heat": 1.3}], "heat_capacity_weighted_anharmonic_linewidth_percent_of_frequency": 3.3, "cubic_forces_at_classical_thermal_displacements_percent_of_harmonic": 18, "four_phonon_percent_of_heat_carrying_phonons_scattering": 10, "tunnelling_percent_of_conductivity": 13}, "structure": {"cell": {"a": 6.997, "b": 8.063, "c": 7.62, "beta": 116.27}, "sites": [["Zn", "4c", 0.25, 0.25, 0], ["H", "8f", 0.081, 0.0485, 0.7025], ["Se", "4e", 0, 0.4149, 0.25], ["O", "4e", 0, 0.8788, 0.25], ["O", "8f", 0.0124, 0.3002, 0.078], ["O", "8f", 0.2158, 0.467, 0.8456]], "relaxed_in": "r²SCAN", "starting_structure": "a calculated one from the Materials Project"}, "ground_state": {"method": "r²SCAN", "program": "dft", "energy_above_hull_meV_per_atom": 0, "magnetic_order": "none"}, "notes_on_the_results": {"notes": ["The isotopes' scattering is by Tamura's formula, with each atom's density of modes from our own sum over 18,518 wavevectors, in place of phono3py's widths.", "The four-phonon rates are our own sum of the golden rule. Beside the quartic constants, their amplitude has the cubic ones in second order, which cancel much of the quartic term where stiff bonds swing.", "Resonances, which the three-phonon rates already count, are subtracted from the four-phonon ones, and a rate that then falls below zero is set to zero.", "The direction of the lowest principal value lies 20° from the normal to a and b.", "The conductivity would be 10% higher without four-phonon scattering, and unchanged in the relaxation-time approximation.", "Our own correction for the longest sound waves, which phono3py's mesh samples poorly, gives 13% of the conductivity.", "The grains' walls are taken to scatter every phonon. The conductivity in grains includes 0.36 W/(m K) of tunnelling, which was calculated again with the walls' scattering added to the modes' widths. The values by axis within one grain include tunnelling.", "Tunnelling isn't calculated again for the mean values without four-phonon scattering and with one isotope of each element, but is held at 0.36 W/(m K).", "By the fitted force constants, the lowest optical mode at Γ is 54 cm⁻¹, with 76% of its kinetic energy on O (56% on O2 and 17% on O3) and 24% on Se; and the lowest mode of the waves that double the cell, at q = (0, 0, 1/2), is 42 cm⁻¹, with 42% of its kinetic energy on O (25% on O2 and 14% on O3), 39% on Se and 19% on Zn. A mode can be low because its atoms are heavy, so these shares needn't show which atom is held most loosely.", "A separate calculation of its harmonic spectrum, by frozen waves, found no imaginary mode at its own wavevectors."]}, "run_times": {"this_property": ["Drawing of randomly displaced supercells: 2 s on 4 vCPUs (AMD EPYC).", "r²SCAN single point, 68 runs: from 7 s (72 atoms, 6 k-points) to 18 s (90 atoms, 12 k-points) on 16 vCPUs (AMD EPYC), summing to 11 min.", "r²SCAN single point, 14 runs: from 12 s (54 atoms, 4 k-points) to 18 s (54 atoms, 2×2×2 k-mesh) on 4 vCPUs (AMD EPYC), summing to 3.7 min.", "r²SCAN DFPT permittivity and Born charges with their ground state (18 atoms, 48 k-points, further k-points of its own for the field's response): 13 s on 16 vCPUs (AMD EPYC).", "phono3py and our own script, phonon Boltzmann transport with three-phonon scattering and randomly sampled four-phonon processes, after a fit of force constants to given forces (18 atoms, 350 three-phonon q-points): 23 min on 16 vCPUs (AMD EPYC).", "Together these used 9.4 vCPU-hours."]}}